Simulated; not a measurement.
{"formula": "Hf3O3N2", "space_group": "Cm", "property": "point defect", "of": {"defect": "Nb on Hf's site", "site": ["Hf", "2a", 0.7263, 0, 0.8844]}, "method": {"name": "HSE06 supercell at one k-point, with the atoms held where r²SCAN left them after a search in PBEsol, and corrected for its size", "program": "VASP 6.6.1, with our DFT code for the band gap and the permittivities, and pydefect 0.10.1 for the correction"}, "notes": ["Where Nb has a partly filled d or f shell, its levels are less sure, since its structures and spins come from semilocal functionals, and a hybrid too can misplace such a shell.", "Each charge's spin was chosen at a k-point that splits degenerate levels, and in PBEsol unless another came close there, so a higher one may be the true one. Only the nearest neighbours are listed, so longer bonds may be left out.", "The remaining notes are on the crystal's structure and ground state.", "The gap in r²SCAN is typically 20 to 30% too narrow, by our tests."], "caution": "Some of these results are doubtful; see the notes after them.", "structure": {"cell": {"a": 10.568, "b": 3.988, "c": 10.609, "beta": 90.64}, "sites": [["Hf", "2a", 0, 0, 0], ["Hf", "2a", 0.0063, 0, 0.3844], ["Hf", "2a", 0.055, 0, 0.6908], ["Hf", "2a", 0.6798, 0, 0.1912], ["Hf", "2a", 0.7188, 0, 0.4992], ["Hf", "2a", 0.7263, 0, 0.8844], ["O", "2a", 0.1095, 0, 0.1823], ["O", "2a", 0.5532, 0, 0.0202], ["O", "2a", 0.6149, 0, 0.6883], ["O", "2a", 0.8179, 0, 0.3276], ["O", "2a", 0.9054, 0, 0.8198], ["O", "2a", 0.9073, 0, 0.5551], ["N", "2a", 0.1588, 0, 0.8652], ["N", "2a", 0.1623, 0, 0.5205], ["N", "2a", 0.5637, 0, 0.3606], ["N", "2a", 0.8168, 0, 0.0552]], "relaxed_in": "r²SCAN", "starting_structure": "a calculated one from the Alexandria database"}, "values": {"host_band_gap_eV": 4.55, "stable_charges": [1, 0, -1, -3], "further_charges_may_be_stable": true, "transition_levels": [{"charges": "+1/0", "above_valence_band_eV": 3.17, "below_conduction_band_eV": 1.38}, {"charges": "0/-1", "above_valence_band_eV": 3.52, "below_conduction_band_eV": 1.03}, {"charges": "-1/-3", "above_valence_band_eV": 4.2, "below_conduction_band_eV": 0.34}]}, "ground_state": {"method": "r²SCAN", "program": "our DFT code", "energy_above_hull_meV_per_atom": 58, "magnetic_order": "none"}, "notes_on_the_results": {"notes": ["Charges from +1 to −3 were calculated, in a supercell of 80 atoms whose images lie 10.6 Å apart. There, at one mean-value k-point, away from Γ, VASP relaxed 21 defect structures with PBEsol, and then, with r²SCAN, the best at each charge that the defect held. A relaxation stops, often at its first step in the second functional, once it is predicted to gain under 4 meV more in the first or 8 meV in the second, and that gain is counted. One that runs out of steps may have up to 50 meV left. The size correction (after Kumagai and Oba) uses a static permittivity of 13 to 22 by axis. Of three sites it is on the one that is lowest at a charge of +1, by 0.32 and 0.81 eV in PBEsol. Its other charges were started only there, and on another site its levels may differ. Of the six sites that Hf has, only three were calculated.", "VASP then ran HSE06 on five of the defect's structures and on the perfect cell, with the atoms held. Those are the states that were stable in r²SCAN or might become so, with any other spin that lay lowest in PBEsol but that neither of the two could hold, and the hybrid hasn't tested any other charge. The valence-band top is the perfect cell's highest level, moved by r²SCAN's step from its k-point to the true top, and the gap of 4.5 eV is HSE06's by our DFT code. These values leave out spin–orbit coupling, which narrows the ground state's gap by 0.02 eV.", "As the Fermi level rises through the gap, the defect's charge goes from +1 to 0, then −1, then −3. (+1/0) lies 3.17 eV above the valence-band top and 1.38 eV below the conduction-band bottom. (0/−1) lies 3.52 eV above the valence-band top and 1.03 eV below the conduction-band bottom. (−1/−3) lies 4.20 eV above the valence-band top and 0.34 eV below the conduction-band bottom. It takes more than one electron at once, but there the charge −2 lies 0.03 eV higher, so near that a negative U isn't shown.", "Counting from the valence-band top, the study from r²SCAN's energies, in the same gap, has (+1/0) at 3.22 eV; (0/−1) at 3.46 eV; (−1/−3) at 4.10 eV.", "At a charge of +1, it has 3 N at 1.90 to 2.05 Å and 3 O at 1.97 to 2.53 Å, where Hf had 3 O at 2.02 to 2.38 Å and 3 N at 2.04 to 2.13 Å. At a charge of 0, with one unpaired electron and 83% of the atoms' spin on one Nb, it has 3 N at 1.93 to 2.15 Å and 2 O at 2.08 to 2.31 Å, where Hf had 3 O at 2.02 to 2.38 Å and 3 N at 2.04 to 2.13 Å (of which 1 O is now 2.58 Å away). At a charge of −1, with two unpaired electrons and 82% of the atoms' spin on one Nb, it has 3 N at 2.06 to 2.16 Å and 2 O at 2.17 to 2.37 Å, where Hf had 3 O at 2.02 to 2.38 Å and 3 N at 2.04 to 2.13 Å (of which 1 O is now 2.61 Å away). At a charge of −3, it has 3 N at 2.10 to 2.18 Å and 2 O at 2.36 to 2.45 Å, where Hf had 3 O at 2.02 to 2.38 Å and 3 N at 2.04 to 2.13 Å (of which 1 O is now 2.83 Å away), and lies 0.4 Å off the site.", "HSE06 often makes so wide a gap too narrow, by a few tenths of an eV or, in the widest, by over 2 eV, so levels may lie further from one edge or both than is given, and one just inside the true gap may be missed.", "The remaining notes are on the crystal's structure and ground state.", "The crystal lies 58 meV per atom above another structure of this formula, one from our own calculations in space group Cmc2_1."], "on_the_method": {"known_error": "Twenty donors' levels were 0.13 eV from measured ones on average, but the eight deeper than 0.1 eV were 0.3 off and the worst 1.2."}}, "run_times": {"this_property": ["Our DFT code, r²SCAN single point (16 atoms, 48 k-points): 26 s on 4 vCPUs (Intel Xeon).", "Our DFT code, HSE06 single point with band energies (16 atoms, 24 k-points, bands at 5 k-points): 3.0 min on 16 vCPUs (Intel Xeon).", "Our DFT code, r²SCAN single point with band energies (16 atoms, 96 k-points, bands at 4 k-points): 47 s on 4 vCPUs (Intel Xeon).", "Our DFT code, r²SCAN DFPT Γ-point phonons, permittivity and Born charges with their ground state (16 atoms, 48 k-points, further k-points of its own for the field's response): 94 s on 16 vCPUs (Intel Xeon).", "pydefect, finite-size charge corrections, 27 runs: 1 to 3 s each on 4 vCPUs, summing to 64 s.", "Its runs, timed or not, include those on the perfect crystal, and the semilocal search for the defect's structures."]}}